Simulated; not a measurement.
{"material": "amorphous Hf₀.₇Ge₀.₃O₂ on monolayer MoSe₂", "family": "amorphous insulators on monolayer channels", "design": {"channel": "MoSe2", "host": "Hf", "guest": "Ge", "share": 0.3, "nitrogen": 0}, "what": "one cell of amorphous Hf₀.₇Ge₀.₃O₂", "formula": "Hf24Ge10O68", "method": "Quenched from the melt with the learned potential PET-MAD, which also gave the vibrations, and relaxed with its cell in r²SCAN (our DFT code). The gap with vibrations is from one snapshot, so its difference from the gap at rest is noisy. A gap is at Γ. It passes over one filled level for every 20 anions, and up to as many empty ones that are spread over fewer than ten atoms. The optical permittivity is from r²SCAN in VASP.", "check_against_measurements": {"summary": "This method failed its check, against 20 barriers for holes by photoemission on MoS₂ and WS₂ of one or more layers. A change of insulator was 1.31 eV off (root mean square), where 0.5 was allowed and predicting no change gives 1.28. The values were 1.0 eV off, and the worst, one each of TiO₂ and ZnO, 2.5 eV. Three changes of channel on silica were 0.95 eV off, against 0.57. Six conduction edges by internal photoemission were from 0.4 eV too low to 1.4 eV too high. These figures are from before hydrogen was tethered to the anions in the melt. The channel's gap, which the barrier for electrons subtracts, is unchecked, as are the density, the permittivity and the bonds.", "properties": {}}, "caveats": ["By our own rule, a cell is partly crystallised if its cations' strongest Bragg peak is over half a perfect crystal's. Glassy ones have 0.15 to 0.4 of it, and some lie between.", "The hybrid's gaps of these glasses can miss those of real films by about 2 eV either way. Silica's is 9.9 eV against a measured 8.9 (Afanas'ev and Stesmans, 2000)."], "quench_ps": 14.1, "partly_crystallised": false, "density_g_cm3": 7.064, "optical_permittivity_zz": 3.502, "gap_ev": {"r2scan": 3.861, "hse06": 4.941, "dielectric_dependent_pbe0": 6.038, "dielectric_dependent_pbe0_with_vibrations": 5.637}, "cations": {"Ge": {"anions_around": 4.2, "median_bond_angstrom": 1.768}, "Hf": {"anions_around": 6.083, "median_bond_angstrom": 2.097}}, "largest_force_left_ev_angstrom": 0.039, "structure_from_learned_potential": {"lattice_angstrom": [[11.26, 0.0, 0.0], [0.0, 11.26, 0.0], [0.0, 0.0, 11.26]], "sites_fractional": [["O", 0.4745, 0.1995, 0.9121], ["Ge", 0.9697, 0.2604, 0.2519], ["Hf", 0.3218, 0.0602, 0.5473], ["Hf", 0.8315, 0.1096, 0.4872], ["O", 0.983, 0.7486, 0.4508], ["O", 0.4397, 0.6462, 0.5172], ["O", 0.7892, 0.1427, 0.9314], ["Hf", 0.6393, 0.8682, 0.3207], ["Ge", 0.9834, 0.61, 0.0038], ["Hf", 0.1827, 0.8298, 0.0942], ["O", 0.3943, 0.8858, 0.6274], ["O", 0.3662, 0.3229, 0.6896], ["Hf", 0.7979, 0.2875, 0.0125], ["Hf", 0.2908, 0.9082, 0.7883], ["O", 0.8068, 0.4267, 0.6439], ["O", 0.2803, 0.9435, 0.413], ["O", 0.7616, 0.9584, 0.4257], ["O", 0.8743, 0.134, 0.6589], ["Hf", 0.0601, 0.6746, 0.2933], ["O", 0.7574, 0.4754, 0.4376], ["Hf", 0.784, 0.0311, 0.7884], ["Ge", 0.6843, 0.3695, 0.5465], ["O", 0.0932, 0.247, 0.7503], ["O", 0.5762, 0.7032, 0.0241], ["O", 0.2228, 0.7285, 0.5105], ["O", 0.4722, 0.1374, 0.5499], ["O", 0.2801, 0.685, 0.0211], ["O", 0.4153, 0.1305, 0.1166], ["O", 0.8628, 0.6485, 0.6204], ["Hf", 0.2823, 0.5597, 0.4242], ["O", 0.844, 0.5628, 0.0651], ["O", 0.7312, 0.5756, 0.8493], ["Hf", 0.3539, 0.0091, 0.2525], ["O", 0.5172, 0.9885, 0.3049], ["O", 0.9811, 0.984, 0.5169], ["O", 0.6584, 0.535, 0.229], ["O", 0.3815, 0.9455, 0.9338], ["Hf", 0.1217, 0.8763, 0.4645], ["O", 0.9827, 0.9886, 0.8025], ["O", 0.926, 0.3587, 0.9302], ["O", 0.6157, 0.5876, 0.6314], ["O", 0.122, 0.1724, 0.9703], ["Hf", 0.0545, 0.09, 0.6682], ["O", 0.7853, 0.8926, 0.672], ["O", 0.2825, 0.3696, 0.9637], ["O", 0.1921, 0.0152, 0.1432], ["Ge", 0.2536, 0.2901, 0.3117], ["O", 0.4268, 0.5438, 0.314], ["O", 0.002, 0.9338, 0.0519], ["Ge", 0.4681, 0.0609, 0.9853], ["O", 0.2942, 0.1489, 0.3524], ["O", 0.0998, 0.5111, 0.9892], ["Hf", 0.4238, 0.3215, 0.0525], ["O", 0.4351, 0.5124, 0.0554], ["O", 0.9411, 0.2038, 0.3878], ["O", 0.6329, 0.3721, 0.0121], ["O", 0.5951, 0.3389, 0.6833], ["O", 0.0283, 0.4019, 0.5683], ["O", 0.5425, 0.427, 0.4842], ["Hf", 0.5904, 0.5852, 0.3976], ["O", 0.601, 0.9905, 0.0182], ["O", 0.1794, 0.1721, 0.5615], ["O", 0.3115, 0.7185, 0.7597], ["O", 0.0406, 0.7055, 0.1149], ["O", 0.9657, 0.7116, 0.8865], ["Hf", 0.4924, 0.1871, 0.7167], ["Hf", 0.592, 0.5415, 0.9532], ["Hf", 0.9312, 0.5221, 0.4998], ["Hf", 0.2879, 0.5482, 0.9038], ["O", 0.6216, 0.0714, 0.7537], ["O", 0.1136, 0.3113, 0.2355], ["Ge", 0.0672, 0.0765, 0.072], ["Hf", 0.1904, 0.3558, 0.6269], ["O", 0.3447, 0.8435, 0.173], ["Ge", 0.7516, 0.5649, 0.6983], ["O", 0.0989, 0.5512, 0.4154], ["Ge", 0.8058, 0.5093, 0.2108], ["O", 0.1535, 0.8637, 0.9092], ["O", 0.1094, 0.8458, 0.2843], ["Ge", 0.9837, 0.8697, 0.9044], ["O", 0.7101, 0.2307, 0.4866], ["O", 0.9106, 0.5686, 0.3045], ["Hf", 0.1015, 0.3381, 0.9029], ["O", 0.4604, 0.5254, 0.8291], ["O", 0.2368, 0.6438, 0.2565], ["O", 0.6972, 0.7361, 0.441], ["O", 0.2563, 0.3771, 0.4379], ["O", 0.7453, 0.8506, 0.184], ["O", 0.3534, 0.3385, 0.2073], ["Hf", 0.6861, 0.8435, 0.0253], ["O", 0.9445, 0.156, 0.1378], ["O", 0.5324, 0.7316, 0.281], ["O", 0.177, 0.4603, 0.7861], ["Hf", 0.8317, 0.817, 0.5297], ["Hf", 0.4024, 0.6598, 0.1738], ["Ge", 0.3488, 0.7386, 0.6061], ["O", 0.8145, 0.8859, 0.912], ["O", 0.3371, 0.0761, 0.7348], ["O", 0.849, 0.3522, 0.1935], ["O", 0.2915, 0.5144, 0.6012], ["O", 0.1688, 0.9441, 0.642], ["Hf", 0.4628, 0.4723, 0.6472]]}, "structure_after_r2scan": {"lattice_angstrom": [[11.012, 0.159, 0.2], [0.159, 11.33, 0.043], [0.2, 0.043, 11.496]], "sites_fractional": [["O", 0.4733, 0.1972, 0.9108], ["Ge", 0.9604, 0.2534, 0.2554], ["Hf", 0.3333, 0.0623, 0.5415], ["Hf", 0.8262, 0.0877, 0.5007], ["O", 0.9731, 0.7765, 0.449], ["O", 0.4404, 0.6462, 0.5101], ["O", 0.7946, 0.1413, 0.9289], ["Hf", 0.6426, 0.8601, 0.3106], ["Ge", 0.9882, 0.6177, 0.0138], ["Hf", 0.1825, 0.8326, 0.0931], ["O", 0.4113, 0.8951, 0.6095], ["O", 0.3641, 0.3256, 0.6943], ["Hf", 0.8003, 0.2775, 0.0204], ["Hf", 0.2971, 0.9109, 0.7814], ["O", 0.8044, 0.4257, 0.6425], ["O", 0.2847, 0.9479, 0.4085], ["O", 0.765, 0.9432, 0.4136], ["O", 0.8761, 0.1412, 0.6654], ["Hf", 0.0559, 0.6853, 0.3013], ["O", 0.7561, 0.4638, 0.4372], ["Hf", 0.7876, 0.0363, 0.7881], ["Ge", 0.6825, 0.3634, 0.5506], ["O", 0.0905, 0.2557, 0.7515], ["O", 0.5723, 0.6956, 0.0244], ["O", 0.2249, 0.7392, 0.5097], ["O", 0.4821, 0.1424, 0.5515], ["O", 0.2776, 0.6837, 0.0263], ["O", 0.4167, 0.1253, 0.1118], ["O", 0.8569, 0.6437, 0.619], ["Hf", 0.2798, 0.5634, 0.4296], ["O", 0.844, 0.575, 0.0703], ["O", 0.7347, 0.5685, 0.8535], ["Hf", 0.3524, 0.0076, 0.2475], ["O", 0.5193, 0.9834, 0.2947], ["O", 0.0059, 0.022, 0.5097], ["O", 0.6592, 0.5303, 0.2286], ["O", 0.3848, 0.9462, 0.9249], ["Hf", 0.1232, 0.8889, 0.4623], ["O", 0.9884, 0.9883, 0.7968], ["O", 0.9218, 0.3597, 0.9381], ["O", 0.6063, 0.5949, 0.6516], ["O", 0.1211, 0.1687, 0.9622], ["Hf", 0.0592, 0.0995, 0.6664], ["O", 0.7943, 0.9299, 0.6371], ["O", 0.2803, 0.3608, 0.973], ["O", 0.1877, 0.0183, 0.1402], ["Ge", 0.2524, 0.2907, 0.3173], ["O", 0.4253, 0.5393, 0.3133], ["O", 0.9963, 0.9374, 0.0456], ["Ge", 0.4707, 0.057, 0.9784], ["O", 0.3015, 0.15, 0.3527], ["O", 0.099, 0.507, 0.0012], ["Hf", 0.4272, 0.3122, 0.0563], ["O", 0.4291, 0.5071, 0.0603], ["O", 0.91, 0.1842, 0.3754], ["O", 0.629, 0.3641, 0.0182], ["O", 0.5935, 0.3416, 0.6896], ["O", 0.0274, 0.3857, 0.5555], ["O", 0.5401, 0.4309, 0.4964], ["Hf", 0.5863, 0.5773, 0.3907], ["O", 0.6022, 0.9792, 0.0164], ["O", 0.1933, 0.182, 0.5669], ["O", 0.3257, 0.7328, 0.7432], ["O", 0.0403, 0.7104, 0.1235], ["O", 0.979, 0.7138, 0.8948], ["Hf", 0.4919, 0.1873, 0.7165], ["Hf", 0.5885, 0.5341, 0.956], ["Hf", 0.9263, 0.5081, 0.4994], ["Hf", 0.2837, 0.5362, 0.9249], ["O", 0.617, 0.066, 0.7648], ["O", 0.1066, 0.3049, 0.2504], ["Ge", 0.0636, 0.0768, 0.0653], ["Hf", 0.1917, 0.3578, 0.6302], ["O", 0.3442, 0.8427, 0.1697], ["Ge", 0.7467, 0.5597, 0.7039], ["O", 0.0905, 0.5713, 0.4334], ["Ge", 0.8121, 0.5114, 0.2102], ["O", 0.1603, 0.8679, 0.9079], ["O", 0.1112, 0.8513, 0.2843], ["Ge", 0.99, 0.8728, 0.9005], ["O", 0.7096, 0.2206, 0.5057], ["O", 0.9125, 0.5676, 0.3068], ["Hf", 0.1006, 0.337, 0.9033], ["O", 0.4561, 0.5198, 0.8387], ["O", 0.2332, 0.6432, 0.2636], ["O", 0.6861, 0.7259, 0.4351], ["O", 0.2545, 0.3828, 0.4363], ["O", 0.7471, 0.8356, 0.1707], ["O", 0.3514, 0.3353, 0.2079], ["Hf", 0.6883, 0.8306, 0.0171], ["O", 0.9389, 0.1626, 0.131], ["O", 0.5291, 0.7287, 0.2773], ["O", 0.1809, 0.4616, 0.7959], ["Hf", 0.8127, 0.8024, 0.5273], ["Hf", 0.4019, 0.6576, 0.1755], ["Ge", 0.3573, 0.7531, 0.5927], ["O", 0.8148, 0.881, 0.8964], ["O", 0.3402, 0.0777, 0.729], ["O", 0.8507, 0.3566, 0.1928], ["O", 0.2864, 0.5155, 0.6011], ["O", 0.1769, 0.9497, 0.6375], ["Hf", 0.4578, 0.4782, 0.6575]]}, "run_times": ["r²SCAN and HSE06 on the channel in our DFT code, 2 runs (3 to 12 atoms): 10 to 58 s each on 16 vCPUs (AMD EPYC).", "melt, quench and vibrations of the glass with PET-MAD, 6 runs (102 atoms): 838 to 933 s each on 4 vCPUs (Intel Xeon).", "r²SCAN relaxation of the glass in our DFT code, 6 runs (102 atoms): 213 to 309 s each on 16 vCPUs (AMD EPYC).", "levels of the glass in our DFT code, once with HSE06 and twice with dielectric-dependent PBE0, 6 runs (102 atoms): 456 to 827 s each on 16 vCPUs (AMD EPYC, Intel Xeon).", "melt and quench of the film with PET-MAD, 16 runs (132 atoms): 987 to 2,175 s each on 4 vCPUs (AMD EPYC, Intel Xeon).", "relaxation of the sheet on the film with PET-MAD and D3, 16 runs (168 atoms): 378 to 940 s each on 4 vCPUs (AMD EPYC, Intel Xeon).", "r²SCAN+rVV10 relaxation of the stack in our DFT code, 16 runs (168 atoms): 111 to 201 s each on 16 vCPUs (AMD EPYC)."]}